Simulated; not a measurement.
{"formula": "AgAuV2S4", "space_group": "P-3m1", "property": "Mössbauer parameters", "of": {"nucleus": "197Au"}, "method": {"name": "r²SCAN", "program": "dft", "known_error": "Those of linear gold(I) were 11 to 38% too small, and those of square-planar gold(III) up to 1.9 mm/s off, most of all where the measured one is near zero. These runs use the DFT code's usual PAW data, as the ground state did."}, "notes": ["The hyperfine field rests on the calculated magnetic order, leaves out its orbital and dipolar parts, which can be as large, and isn't given as a value. It has hardly been tested at this nucleus, and may be several times off.", "Spin–orbit coupling is left out, which can move the gradients at and beside Au. In our tests it moved some heavy elements' by next to nothing, and Bi's in Bi₂Se₃ by over half.", "The gradients are those of the magnetic state, whose order, uneven filling of the orbitals or slight distortion can give a site a gradient or an asymmetry that the structure's symmetry forbids.", "The remaining notes are on the crystal's structure and ground state.", "r²SCAN can choose the wrong magnetic order, or give one to a crystal that really has none."], "caution": "The crystal's structure or ground state is in some doubt; see the notes after the results.", "structure": {"cell": {"a": 3.25, "c": 15.154}, "sites": [["Ag", "1a", 0, 0, 0], ["Au", "1b", 0, 0, 0.5], ["V", "2d", "1/3", "2/3", 0.2524], ["S", "2c", 0, 0, 0.1581], ["S", "2c", 0, 0, 0.3465]], "relaxed_in": "r²SCAN", "starting_structure": "a calculated one from the Open Quantum Materials Database"}, "values": {"sites": {"Au": {"isomer_shift_mm_per_s": null, "quadrupole_splitting_mm_per_s": -4.17, "Vzz_1e21_V_per_m2": -39.3, "asymmetry": 0.01, "Vzz_axis": "along c (towards a neighbouring S)", "contact_hyperfine_field_T": null}}}, "ground_state": {"method": "r²SCAN", "program": "dft", "energy_above_hull_meV_per_atom": 4, "magnetic_order": "antiferromagnetic"}, "notes_on_the_results": {"notes": ["The parameters are for atoms at rest. Velocities are for the γ ray of 77.3 keV. The splitting has the sign of eQVzz, for the ground level's tabulated quadrupole moment Q of +547 mb (Stone, IAEA, INDC(NDS)-0833, 2021).", "At Au the isomer shift comes out as +1.60 mm/s.", "At Au the calculation gives a contact hyperfine field of size 3.8 T.", "By Löwdin's projections in the DFT code, Au's d orbitals hold 9.67 electrons, and dxy + dx²−y² − (dxz + dyz)/2 − dz² is +0.23, with z along the axis of Vzz. These counts move charge from anions to cations, so they compare only between sites with like neighbours, and to about 0.03 electron. A positive imbalance makes Vzz more positive, but uneven p orbitals, which aren't counted, often outweigh it.", "The isomer shift is against a source in Pt, from the density at the nucleus by a straight line that is fitted to the measured shifts of 12 sites. It misses those by nearly a fifth of their range, so the shift isn't given as a value.", "The remaining notes are on the crystal's structure and ground state.", "In its magnetic order, a distortion strains the crystal by up to 0.5% and shifts atoms by up to 0.04 Å, which is averaged out in the structure that is given.", "Calculated moments can open a gap as narrow as this crystal's in one that is really a metal, as r²SCAN's do in TaSe₂, though a real gap may also be wider."]}, "run_times": {"this_property": ["r²SCAN single point with electric field gradients (16 atoms, 486 k-points, spin-polarised): 92 s on 16 vCPUs (Intel Xeon).", "r²SCAN single point (16 atoms, 486 k-points, spin-polarised): 2.2 min on 16 vCPUs (AMD EPYC).", "Together these used 60 vCPU-minutes."]}}